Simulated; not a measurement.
{"title": "Next cycle's ligand exchange, on β-Si₃N₄(0001) with 6.0 NH₂ and 6.0 NH per nm²: first SiCl₄ binds at N–H and loses Cl as HCl; then NH₃ replaces the grafted group's Cl with NH₂, releasing HCl (three times); and in this step Ti(NMe₂)₄ binds at the grafted group's N–H and loses NMe₂ as HNMe₂", "sort": "next cycle's ligand exchange", "process": "Steps of this sort occur in a precursor's half-cycle of atomic layer deposition. These molecules and this surface are one of many combinations that were calculated for comparison, and need not be a working process.", "equation": "Si–N–H* + Ti(NMe₂)₄ → Si–N–Ti(NMe₂)₃* + HNMe₂", "notation": "A star marks what is bound to the surface. The atoms before a grafted atom count the surface's hydrogens that its ligands have taken, and it may be bonded to more. NMe₂ is dimethylamido.", "surface": "β-Si₃N₄(0001) with 6.0 NH₂ and 6.0 NH per nm², carrying the product of N–H* + SiCl₄ → N–SiCl₃* + HCl, and then of N–SiCl₃* + NH₃ → N–SiCl₂(NH₂)* + HCl, and then of N–SiCl₂(NH₂)* + NH₃ → N–SiCl(NH₂)₂* + HCl, and then of N–SiCl(NH₂)₂* + NH₃ → N–Si(NH₂)₃* + HCl. Its Si atom is bonded to one NH of the face's own", "molecules": ["SiCl₄, silicon tetrachloride", "NH₃, ammonia", "Ti(NMe₂)₄, tetrakis(dimethylamido)titanium (TDMAT)", "HNMe₂, dimethylamine"], "series": [{"series": "on β-Si₃N₄(0001) with 6.0 NH₂ and 6.0 NH per nm²: first SiCl₄ binds at N–H and loses Cl as HCl; then NH₃ replaces the grafted group's Cl with NH₂, releasing HCl (three times); and in this step TiL₄ binds at the grafted group's N–H and loses L as HL", "what_changes": "the ligand L", "here": "NMe₂"}, {"series": "on β-Si₃N₄(0001) with 6.0 NH₂ and 6.0 NH per nm², at a grafted M–NH₂: Ti(NMe₂)₄ binds at N–H and loses NMe₂ as HNMe₂", "what_changes": "the hydroxide or amide that is grafted beneath", "here": "Si(NH₂)₃"}], "method": {"slab": "The slab was cut from the bulk crystal, with five atomic planes. Its lowest layers are held at the bulk's places, and their cut bonds are capped with H. Its top was annealed with the learned potential PET-MAD-S 1.6, and r²SCAN+rVV10 then chose among several forms. The cell has r²SCAN+rVV10's own lattice constants. The crystal's own narrow channels run straight through the slab, to its held back. For this record DFT relaxed all but the 60 held atoms of the slab's 168 (Si₄₆N₇₂H₅₀), in a periodic cell of 13.16 by 13.16 Å at 120° (1.50 nm²) that is 30 Å high. Any DFT that went into making the slab beforehand, as for its lattice constants, was done in our DFT code, another plane-wave PAW code.", "dft": "Plane-wave PAW DFT in VASP 6.6.1, with a cutoff of 500 eV, the Γ point alone, Gaussian smearing of 0.01 eV and a dipole correction. Each gas is one molecule in a box, at the same cutoff. The PAW datasets are VASP's C_GW_new, H_GW, N_GW_new, Si and Ti_sv_GW, whose projectors are applied in real space on slabs. Structures were converged on r²SCAN+rVV10's own forces, to 0.03 eV/Å unless a doubt says otherwise, by our optimiser, in which a learned potential only chooses the next point. Each energy is then a single point from a fresh start, with its total moment held at a whole number. Where a closed shell on a slab had orbitals that polarise easily, or a narrow gap, a start with opposed moments was tried too, and a triplet if that won, if the gap was narrow or, in r²SCAN+rVV10, if one atom had filled and empty levels close together. A molecule with a small gap was tried at other total moments. Other methods began from r²SCAN+rVV10's moments, and on a slab kept an open shell's total. The lowest state is given, and that search can miss a lower one. The values in HSE06-D3(BJ), rev-vdW-DF2 and RPBE are such single points on r²SCAN+rVV10's structures, and not those methods' own minima or saddles. RPBE has no dispersion term, so can put a state that dispersion binds, as it does a large adsorbed molecule, far too high. Short launches in RPBE start each run, seed its spins, and print the charges of r²SCAN+rVV10's orbitals, which they then hold still. Their energies and forces, of which VASP can warn, aren't used.", "search": "Paths were searched with the potential PET-MAD (PET-MAD-S 1.6, learned from r²SCAN without spin), with D3(BJ) added. From 6 choices of reacting atoms it relaxed 224 poses with the bonds half made, tried to climb from 32 of them to saddles, and drove the bonds from 20 other starts, and found 40 paths, repeats included. A second learned potential made 190 further searches for saddles and relaxed 200 poses of the adsorbed gas. 5 of the lowest paths were then tried in DFT. The record gives one that runs downhill from the gas if there is one, and otherwise the lowest, preferring those without side reactions. Each saddle has a negative curvature in DFT, and was followed down on both sides. A lower path, or another reaction altogether, may exist. Any barrier between the gas and the path's start wasn't searched for in DFT.", "clusters": "A value “on a cluster” is the slab's in HSE06-D3(BJ), plus the named method's less HSE06-D3(BJ)'s on C8H29N5SiTi, which is cut from each structure around the reacting atoms, with H on its 3 cut bonds. A gas is its own cluster. Those runs are PySCF's, all-electron and scalar-relativistic (X2C), with density fitting and no counterpoise correction. The functionals are in x2c-TZVPPall with added diffuse functions, and the VV10 and rVV10 terms are evaluated on densities that were converged without them. Whatever the cluster leaves out, such as most of a molecule's binding by dispersion, stays the hybrid's. As a test of the cut, the change from r²SCAN+rVV10 to HSE06-D3(BJ) in the barrier differs by 0.03 eV between cluster and slab, or 5% of that value. In six other cases, ωB97M-V's values on a cluster lay a mean 0.07 eV (6%) from its values on the whole slab in our DFT code, mostly binding more, and 0.19 eV (25%) for one adsorption.", "zero_point_terms": "They are harmonic, from the vibrations of 17 atoms at and around the reacting bonds, with all the others held. Each is for r²SCAN+rVV10's own states, and needn't suit a method whose value is between others. None is given for a value whose free molecule isn't wholly among those atoms. DFT's are from central differences of 0.03 Å, which soften the turning of an X–H, so that a free H₂'s or HF's reads up to about 200i cm⁻¹. "}, "known_errors": ["This sort of step missed our check against measurements. Against 4 measured apparent activation energies, of silanes with silica's OH and of water with Al–CH₃, with zero-point terms added, r²SCAN+rVV10 was off by 0.27 eV on average (31% of their mean size), and too low in 2. On the same structures the error was 0.26 eV (30%) in HSE06-D3(BJ), 0.28 eV (33%) in rev-vdW-DF2, 0.48 eV (56%) in RPBE. Of 5 differences over 0.3 eV between those cases, r²SCAN+rVV10 had the right sign in 3, and was off by 0.45 eV (55%) on average. One reference was measured in supercritical CO₂, and one is our slope through two measured rates. No barrier of a metal precursor, or on a nitride, was checked. As a rough test of energies, one molecule's ligand exchanges in r²SCAN+rVV10 released this share of a whole cycle's measured heat, which includes the film's condensation: 72% for Al₂O₃. These checks, and any counts of repeated searches, are from calculations in our DFT code, another code. On our DFT code's structures for 81 cases, VASP's barriers and energies differed from that code's by a mean 0.016 eV in r²SCAN+rVV10 (1.4% of their mean size), by 0.009 eV or less in HSE06-D3(BJ) and RPBE (under 1%), and by 0.031 eV in rev-vdW-DF2 (3%). In the 38 quickest of 64 cases that were repeated whole, r²SCAN+rVV10's values differed by a median 0.013 eV (1%). But three of those searches ended with another path or site, and had values up to fourfold, or 1.5 eV, apart.", "In 97 random steps of this kind, searched with one potential, a second search with twice the tries found a path more than 0.1 eV lower, or one with no barrier, in 16, where barriers averaged 0.9 eV. Three slower ones hadn't ended, and neither search can find a mechanism that wasn't among its routes.", "In our DFT code, a finer k-mesh moved barriers and reaction energies by under 0.01 eV on average (under 1%), and by 0.17 eV at most.", "Energies are electronic ones, extrapolated to no smearing, with no zero-point, thermal or entropy terms and no spin–orbit coupling. They hold for this slab and coverage, and the slab's size wasn't varied for this case."], "doubts": ["Some of these results are doubtful; see the notes after them."], "reacting_bonds": {"site_and_mechanism": "at an NH₂ bonded to one Si, with that group's own hydrogen", "bonds_to_form": ["H162–N171", "Ti169–N160"], "bonds_to_break": ["N160–H162"], "bonds_free_to_break_or_stay": ["Ti169–N171"]}, "outcome": "One saddle was found on the path.", "values": [{"quantity": "barrier", "definition": "The energy of the saddle less that of the adsorbed complex. The path itself starts 0.12 eV above the latter, and no barrier between those two was calculated.", "eV": {"r²SCAN+rVV10": 0.65, "HSE06-D3(BJ)": 0.72, "rev-vdW-DF2": 0.66, "RPBE": 1.1, "ωB97M-V on a cluster": 0.8}, "agreement": "The slab's 3 methods with dispersion span 0.07 eV, or 11% of r²SCAN+rVV10's value.", "zero_point_term_to_add_eV": {"r²SCAN+rVV10": -0.09}}, {"quantity": "saddle's energy from the gas", "definition": "The energy of the saddle less that of the reactants apart. It's negative where the saddle lies below the gas's level.", "eV": {"r²SCAN+rVV10": -0.1, "HSE06-D3(BJ)": -0.05, "rev-vdW-DF2": 0.04, "RPBE": 1.61, "ωB97M-V on a cluster": 0.05}, "agreement": "The slab's 3 methods with dispersion disagree on the sign, and span 0.14 eV. RPBE, without dispersion, has the opposite sign to r²SCAN+rVV10. ωB97M-V on a cluster has the opposite sign to r²SCAN+rVV10."}, {"quantity": "reverse barrier", "definition": "The energy of the saddle less that of the path's end.", "eV": {"r²SCAN+rVV10": 0.29, "HSE06-D3(BJ)": 0.31, "rev-vdW-DF2": 0.27, "RPBE": 0.29, "ωB97M-V on a cluster": 0.42}, "agreement": "The slab's 3 methods with dispersion span 0.04 eV, or 14% of r²SCAN+rVV10's value.", "zero_point_term_to_add_eV": {"r²SCAN+rVV10": -0.15}}, {"quantity": "largest rise", "definition": "Each method's own largest rise from one state to a later one, between the reactants and the products, among the states that it calculated. In r²SCAN+rVV10 it's from the adsorbed complex to the saddle.", "eV": {"r²SCAN+rVV10": 0.65, "HSE06-D3(BJ)": 0.72, "rev-vdW-DF2": 0.66, "RPBE": 1.61, "ωB97M-V on a cluster": 0.8}, "agreement": "The slab's 3 methods with dispersion span 0.07 eV, or 11% of r²SCAN+rVV10's value.", "zero_point_term_to_add_eV": {"r²SCAN+rVV10": -0.09}}, {"quantity": "adsorption energy", "definition": "The energy of the adsorbed complex less that of the reactants apart. It's negative where the gas binds, before it reacts. Only places near the reacting sites were searched.", "eV": {"r²SCAN+rVV10": -0.74, "HSE06-D3(BJ)": -0.78, "rev-vdW-DF2": -0.62, "RPBE": 0.52, "ωB97M-V on a cluster": -0.76}, "agreement": "The slab's 3 methods with dispersion agree on the sign, and span 0.16 eV, or 22% of r²SCAN+rVV10's value. RPBE, without dispersion, has the opposite sign to r²SCAN+rVV10."}, {"quantity": "reaction energy", "definition": "The energy of the products apart less that of the reactants apart. It's negative where the step releases energy. The surface after was relaxed from this path's end, and may not be in its lowest form.", "eV": {"r²SCAN+rVV10": -0.54, "HSE06-D3(BJ)": -0.63, "rev-vdW-DF2": -0.43, "RPBE": 0.37, "ωB97M-V on a cluster": -0.63}, "agreement": "The slab's 3 methods with dispersion agree on the sign, and span 0.20 eV, or 37% of r²SCAN+rVV10's value. RPBE, without dispersion, has the opposite sign to r²SCAN+rVV10."}, {"quantity": "reaction energy before anything leaves", "definition": "The energy of the path's end less that of the reactants apart.", "eV": {"r²SCAN+rVV10": -0.39, "HSE06-D3(BJ)": -0.36, "rev-vdW-DF2": -0.24, "RPBE": 1.33, "ωB97M-V on a cluster": -0.37}, "agreement": "The slab's 3 methods with dispersion agree on the sign, and span 0.15 eV, or 38% of r²SCAN+rVV10's value. RPBE, without dispersion, has the opposite sign to r²SCAN+rVV10."}, {"quantity": "desorption energy of what leaves", "definition": "The energy of the products apart less that of the path's end. It includes the surface's relaxation afterwards, and no barrier to it was searched for.", "eV": {"r²SCAN+rVV10": -0.15, "HSE06-D3(BJ)": -0.27, "rev-vdW-DF2": -0.19, "RPBE": -0.96, "ωB97M-V on a cluster": -0.26}, "agreement": "The slab's 3 methods with dispersion agree on the sign, and span 0.12 eV, or 80% of r²SCAN+rVV10's value. RPBE, without dispersion, has the same sign as r²SCAN+rVV10.", "zero_point_term_to_add_eV": {"r²SCAN+rVV10": -0.06}}], "rate_constants": {"about": "log₁₀ of rates in s⁻¹ over one saddle at one site, by harmonic transition-state theory. Each takes its method's energies, and r²SCAN+rVV10's quantum vibrations of the atoms that the zero-point terms cover, with those under 50 cm⁻¹ raised to that. The spread is that of the methods with dispersion. It isn't the whole error, since tunnelling, other paths, anharmonic motion and the other atoms' entropy are left out. None is given where a barrier is too low for the theory, or from a molecule that the method binds by under 3kT. They haven't been checked against measurements, and aren't rates of growth or etching.", "tables": [{"of": "From the adsorbed complex over the saddle. The molecule can desorb instead, so this doesn't rank gases by how readily they react.", "rates": [{"celsius": 100, "log10_per_second": {"r²SCAN+rVV10": 4.6, "HSE06-D3(BJ)": 3.5, "rev-vdW-DF2": 4.5, "RPBE": null, "ωB97M-V on a cluster": 2.5}, "spread_in_decades": 2.1}, {"celsius": 200, "log10_per_second": {"r²SCAN+rVV10": 6.1, "HSE06-D3(BJ)": 5.3, "rev-vdW-DF2": 6.0, "RPBE": null, "ωB97M-V on a cluster": 4.5}, "spread_in_decades": 1.6}, {"celsius": 300, "log10_per_second": {"r²SCAN+rVV10": 7.1, "HSE06-D3(BJ)": 6.5, "rev-vdW-DF2": 7.1, "RPBE": null, "ωB97M-V on a cluster": 5.8}, "spread_in_decades": 1.3}, {"celsius": 400, "log10_per_second": {"r²SCAN+rVV10": 7.8, "HSE06-D3(BJ)": 7.3, "rev-vdW-DF2": 7.8, "RPBE": null, "ωB97M-V on a cluster": 6.7}, "spread_in_decades": 1.1}]}]}, "notes": ["A separate search over sites and conformers found no product of this equation alone that lies more than 0.05 eV below this path's.", "HSE06-D3(BJ)'s exact exchange is on VASP's coarser grid (PRECFOCK = Fast). "], "states": {"about": "All of these are r²SCAN+rVV10's, unless a key names another method. An atom's number is its place in the cell, and a bonded neighbour is any atom within about 1.3 times the sum of the covalent radii, which at a saddle can be a mere contact. Energies count from the surface before the step, with any arriving gas far away. An imaginary wavenumber is from DFT's curvature along a direction that the optimiser's model gave, so its size is roughly a lower limit. Stiff vibrations are the harmonic ones above 1300 cm⁻¹, of the atoms around the reacting bonds alone. A slab's gap and edges are those of the whole thin slab at its k-points, surface states and underside included, so they aren't the material's own. Where a molecule has no bound empty level, its LUMO is a state of its box. The dipole is the whole cell's, and is positive where its positive end is on top. Bader's charges are from VASP's smooth valence density, in basins that critic2 found, and in tests lay up to 0.23 e from those of our DFT code (about 6% of Si's, and 10% of H's). ", "in_order": [{"state": "the surface before the step", "is": "a minimum", "lengths_Å": {"N160–H162": 1.01}, "stiff_vibrations_per_cm": [1570, 3510, 3599], "bonded_neighbours_Å": {"N160": "H162 1.01, H161 1.01, Si159 1.73", "H162": "N160 1.01"}, "bader_charges_e": {"N160": -1.66, "H162": 0.45}, "gap_eV": {"r²SCAN+rVV10": 3.64, "HSE06-D3(BJ)": 4.11}, "band_edges_from_the_vacuum_eV": {"r²SCAN+rVV10": {"highest_filled": -4.33, "lowest_empty": -0.68}, "HSE06-D3(BJ)": {"highest_filled": -4.96, "lowest_empty": -0.84}}, "dipole_e_Å": 0.69}, {"state": "the arriving gas", "is": "a molecule of TiC₈H₂₄N₄", "lengths_Å": {"Ti169–N171": 1.91}, "bonded_neighbours_Å": {"Ti169": "N198 1.91, N171 1.91, N180 1.91, N189 1.91", "N171": "C172 1.44, C170 1.45, Ti169 1.91"}, "bader_charges_e": {"Ti169": 2.04, "N171": -1.26}, "homo_lumo_gap_eV": {"r²SCAN+rVV10": 3.45, "HSE06-D3(BJ)": 4.54}}, {"state": "the adsorbed complex", "is": "a minimum off the path, the lowest that was found with the gas whole, which may lie at another site", "energy_eV": -0.74, "lengths_Å": {"Ti169–N171": 1.9, "H175–N163": 2.4, "C181–H137": 2.62}, "bonded_neighbours_Å": {"H137": "N135 1.01", "N163": "H165 1.01, H164 1.01, Si159 1.72", "Ti169": "N198 1.90, N171 1.90, N180 1.91, N189 1.94", "N171": "C172 1.44, C170 1.45, Ti169 1.90", "H175": "C170 1.10", "C181": "H185 1.10, H186 1.10, H187 1.10, N180 1.44"}, "bader_charges_e": {"H137": 0.44, "N163": -1.66, "Ti169": 2.03, "N171": -1.26, "H175": 0.07, "C181": 0.41, "sum over the atoms from the gas": -0.02}, "gap_eV": {"r²SCAN+rVV10": 3.02, "HSE06-D3(BJ)": 3.97}, "dipole_e_Å": 0.72}, {"state": "the path's start", "is": "a minimum", "energy_eV": -0.62, "lengths_Å": {"H162–N171": 2.55, "Ti169–N160": 2.52, "N160–H162": 1.02, "Ti169–N171": 1.93}}, {"state": "the saddle", "is": "a saddle", "energy_eV": -0.1, "lengths_Å": {"H162–N171": 1.33, "Ti169–N160": 2.23, "N160–H162": 1.25, "Ti169–N171": 2.2}, "angles_deg": {"N160–H162–N171": 151, "Ti169–N171–H162": 71, "H162–N160–Ti169": 70, "N171–Ti169–N160": 69}, "imaginary_wavenumber_per_cm": 1073, "bonded_neighbours_Å": {"N160": "H161 1.02, H162 1.25, Si159 1.72, Ti169 2.23", "H162": "N160 1.25, N171 1.33", "Ti169": "N198 1.91, N180 1.91, N189 1.95, N171 2.20, N160 2.23", "N171": "H162 1.33, C170 1.45, C172 1.45, Ti169 2.20"}, "bader_charges_e": {"N160": -1.75, "H162": 0.48, "Ti169": 2.07, "N171": -1.26}, "gap_eV": {"r²SCAN+rVV10": 2.7, "HSE06-D3(BJ)": 3.82}, "dipole_e_Å": 0.45}, {"state": "the path's end", "is": "a minimum", "energy_eV": -0.39, "lengths_Å": {"H162–N171": 1.03, "Ti169–N160": 2.08, "N160–H162": 1.85, "Ti169–N171": 2.38}, "bonded_neighbours_Å": {"N160": "H161 1.02, Si159 1.70, Ti169 2.08", "H162": "N171 1.03", "Ti169": "N198 1.91, N180 1.91, N189 1.97, N160 2.08, N171 2.38", "N171": "H162 1.03, C170 1.46, C172 1.47, Ti169 2.38"}, "bader_charges_e": {"N160": -1.79, "H162": 0.49, "Ti169": 2.07, "N171": -1.25}, "gap_eV": {"r²SCAN+rVV10": 2.75, "HSE06-D3(BJ)": 3.84}, "dipole_e_Å": 0.46}, {"state": "the surface after the step", "is": "a minimum", "lengths_Å": {"Ti169–N160": 1.94}, "stiff_vibrations_per_cm": [3394], "bonded_neighbours_Å": {"N160": "H161 1.02, Si159 1.72, Ti169 1.94", "Ti169": "N180 1.89, N189 1.90, N198 1.91, N160 1.94"}, "bader_charges_e": {"N160": -1.79, "Ti169": 2.04}, "gap_eV": {"r²SCAN+rVV10": 3.17, "HSE06-D3(BJ)": 4.13}, "band_edges_from_the_vacuum_eV": {"r²SCAN+rVV10": {"highest_filled": -4.41, "lowest_empty": -1.25}, "HSE06-D3(BJ)": {"highest_filled": -5.02, "lowest_empty": -0.89}}, "dipole_e_Å": 0.61}, {"state": "the leaving gas", "is": "a molecule of C₂H₇N", "lengths_Å": {"H162–N171": 1.01}, "bonded_neighbours_Å": {"H162": "N171 1.01", "N171": "H162 1.01, C172 1.45, C170 1.45"}, "bader_charges_e": {"H162": 0.39, "N171": -1.14}, "homo_lumo_gap_eV": {"r²SCAN+rVV10": 5.08, "HSE06-D3(BJ)": 5.56}}]}, "structures": {"about": "Positions in Å of the reacting groups and the atoms that hold them, with the vacuum along +z. The slab is periodic in its plane, so two bonded atoms may be printed a cell apart. The minima and saddles are r²SCAN+rVV10's.", "the path's start": "Si159 2.22 9.22 16.05; N160 1.46 10.74 16.50; H161 0.52 10.79 16.13; H162 1.98 11.47 16.01; Ti169 1.44 12.39 18.40; C170 4.37 12.86 18.01; N171 3.02 13.16 17.61; C172 2.93 14.40 16.85; H173 5.03 12.70 17.15; H174 4.82 13.69 18.59; H175 4.40 11.97 18.64; H176 3.28 15.26 17.43; H177 1.89 14.59 16.55; H178 3.54 14.35 15.93; C179 2.50 11.09 20.84; N180 1.79 10.89 19.60; C181 1.01 9.68 19.65; H182 3.21 10.27 21.04; H183 3.08 12.02 20.82; H184 1.82 11.14 21.71; H185 0.47 9.52 18.71; H186 0.28 9.70 20.47; H187 1.65 8.79 19.82; C188 0.12 13.72 20.63; N189 1.28 13.76 19.77; C190 2.23 14.73 20.24; H191 -0.61 12.98 20.29; H192 -0.39 14.70 20.67; H193 0.39 13.47 21.67; H194 3.12 14.75 19.61; H195 1.80 15.75 20.25; H196 2.55 14.52 21.27; C197 -1.35 11.78 17.36; N198 -0.31 12.76 17.60; C199 -0.86 14.10 17.46; H200 -1.00 10.77 17.60; H201 -2.23 11.96 18.00; H202 -1.70 11.78 16.32; H203 -0.10 14.85 17.69; H204 -1.23 14.28 16.43; H205 -1.71 14.26 18.14", "the saddle": "Si159 2.33 9.22 16.06; N160 1.64 10.75 16.47; H161 0.94 11.01 15.78; H162 2.32 11.76 16.75; Ti169 0.93 11.63 18.39; C170 3.97 12.55 18.12; N171 2.63 12.75 17.58; C172 2.43 14.09 17.06; H173 4.74 12.86 17.39; H174 4.15 13.11 19.04; H175 4.13 11.49 18.33; H176 2.58 14.87 17.82; H177 1.41 14.20 16.69; H178 3.12 14.31 16.23; C179 2.01 9.68 20.15; N180 0.83 9.99 19.37; C181 -0.25 9.07 19.58; H182 2.45 8.71 19.88; H183 2.79 10.44 20.00; H184 1.78 9.66 21.23; H185 -1.13 9.36 19.01; H186 -0.53 9.03 20.65; H187 0.02 8.04 19.29; C188 -0.14 12.61 20.86; N189 0.91 12.88 19.89; C190 1.68 14.02 20.32; H191 -0.77 11.78 20.54; H192 -0.79 13.50 20.99; H193 0.27 12.37 21.85; H194 2.54 14.19 19.68; H195 1.07 14.94 20.33; H196 2.05 13.88 21.36; C197 -1.51 11.08 16.88; N198 -0.77 12.07 17.64; C199 -1.49 13.31 17.74; H200 -0.96 10.14 16.82; H201 -2.49 10.87 17.35; H202 -1.70 11.42 15.85; H203 -0.93 14.03 18.34; H204 -1.67 13.75 16.74; H205 -2.48 13.17 18.21", "the path's end": "Si159 2.28 9.20 16.09; N160 1.56 10.68 16.52; H161 0.91 10.96 15.79; H162 2.56 12.23 16.71; Ti169 0.92 11.54 18.30; C170 4.04 12.69 18.02; N171 2.69 12.89 17.49; C172 2.47 14.26 17.00; H173 4.81 13.06 17.33; H174 4.16 13.21 18.97; H175 4.20 11.62 18.18; H176 2.60 14.98 17.81; H177 1.45 14.36 16.63; H178 3.17 14.51 16.20; C179 2.00 9.63 20.07; N180 0.80 9.93 19.32; C181 -0.27 9.00 19.56; H182 2.43 8.65 19.79; H183 2.77 10.38 19.88; H184 1.81 9.61 21.15; H185 -1.16 9.29 18.99; H186 -0.54 8.96 20.63; H187 0.00 7.97 19.26; C188 -0.09 12.53 20.78; N189 0.95 12.82 19.81; C190 1.68 13.98 20.25; H191 -0.72 11.70 20.47; H192 -0.74 13.40 20.93; H193 0.34 12.27 21.77; H194 2.54 14.18 19.62; H195 1.04 14.88 20.26; H196 2.05 13.85 21.28; C197 -1.57 11.03 16.85; N198 -0.80 12.00 17.62; C199 -1.53 13.24 17.78; H200 -1.02 10.09 16.76; H201 -2.54 10.83 17.33; H202 -1.77 11.40 15.83; H203 -0.95 13.94 18.38; H204 -1.73 13.70 16.80; H205 -2.50 13.08 18.27"}, "notes_on_the_results": {"doubts": ["The products apart lie below the path's end, so the surface or the molecule has rearranged, and the desorption energy is no plain binding energy."]}, "run_times": ["search for the lowest product with the learned potential PET-MAD and D3(BJ), 5 runs (164 to 205 atoms): 487 to 1,319 s each on 16 vCPUs (AMD EPYC, Intel Xeon).", "first guesses at the step's saddles with the learned potential PET-MAD and D3(BJ), 5 runs (164 to 205 atoms): 473 to 1,138 s each on 16 vCPUs (AMD EPYC, Intel Xeon).", "relaxations with a learned potential, and not DFT, 6 runs (162 to 205 atoms): 24 to 53 s each on one shared H100.", "checks of the proposed structures with the learned potential PET-MAD and D3(BJ), 6 runs (164 to 205 atoms): 46 to 1,596 s each on 8 vCPUs (AMD EPYC, Intel Xeon).", "search for the step's paths with the learned potential PET-MAD and D3(BJ) (205 atoms): 8,242 s on 16 vCPUs (AMD EPYC).", "searches for saddles and their ends with a learned potential, and not DFT, 3 runs (205 atoms): 48 to 182 s each on one shared H100.", "single points of a molecule or a capped cluster in HSE06-D3(BJ), ωB97M-V, r²SCAN+rVV10, in a triple-zeta basis, in PySCF, 2 runs (7 to 10 atoms): 22 to 30 s each on 8 vCPUs (AMD EPYC).", "single points of a molecule or a capped cluster in HSE06-D3(BJ), ωB97M-V, r²SCAN+rVV10, in a triple-zeta basis, in PySCF, 5 runs (34 to 44 atoms): 288 to 574 s each on 16 vCPUs (AMD EPYC, Intel Xeon)."]}